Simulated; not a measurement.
{"formula": "SrCoF4", "space_group": "I4/mcm", "property": "phonon spectrum", "method": {"name": "harmonic phonons by finite displacements in r²SCAN+U", "program": "Our DFT code for the forces and phonopy 4.13 for the interpolation, with our own scripts for the force constants and sums", "known_error": "In our tests of r²SCAN, 11 of 136 crystals with a measured structure had an imaginary mode, and in 7 crystals whose lowest mode was at 20i to 73i cm⁻¹, VASP's lay within 9 cm⁻¹ of it."}, "notes": ["The force constants are from frozen waves at 4 distinct wavevectors, on a superlattice that is at least 11 Å across.", "The LO–TO splitting is from Born charges and ε∞ found by perturbation theory in our DFT code with PBEsol+U, on the crystal as relaxed in PBEsol+U, with a U of 3.32 eV on Co, so the longitudinal modes and the highest frequency are less sure than the rest.", "The optical frequencies at Γ are without the shift of the longitudinal modes.", "The zone's boundary is listed only where a wave doubles the cell.", "The dispersion's lines are in the reciprocal axes of the conventional cell, and run from Γ up to the wave that doubles the primitive cell. A point with * is interpolated, which is least sure for the lowest branches, and can make a real mode imaginary. At ζ = 0 the longitudinal modes have their shift for that direction.", "A negative frequency is an imaginary one.", "Wavevectors q are in the reciprocal axes of the conventional cell.", "The remaining notes are on the crystal's structure and ground state.", "In our tests on five chlorides and bromides, the gap in r²SCAN with a U was up to 1.5 eV too narrow. We have tested no fluoride, whose gap may be several eV too narrow.", "r²SCAN+U can choose the wrong magnetic order, or give one to a crystal that really has none."], "caution": "Some of these results are doubtful; see the notes after them.", "values": {"has_imaginary_modes": true, "most_imaginary_frequency_cm-1": -76, "most_imaginary_at": "q = (1/2, 1/2, 0)", "highest_frequency_cm-1": 511, "optical_frequencies_at_gamma_cm-1": [-69, -69, -29, -29, 93, 94, 124, 152, 152, 185, 187, 187, 212, 213, 221, 234, 236, 248, 248, 252, 252, 297, 297, 303, 331, 344, 344, 408, 411, 441, 441, 461, 464], "highest_longitudinal_frequency_at_gamma_cm-1": 511, "frequencies_at_zone_boundary_cm-1": {"q = (1/2, 1/2, 0)": [-76, -68, -37, 70, 84, 89, 91, 110, 118, 123, 124, 152, 162, 178, 187, 228, 244, 248, 251, 252, 254, 257, 264, 268, 270, 275, 304, 314, 320, 384, 412, 428, 438, 452, 458, 484], "q = (0, 0, 1)": [-73, -73, -50, -50, 101, 101, 104, 104, 111, 112, 138, 140, 160, 160, 169, 208, 212, 213, 217, 251, 264, 264, 270, 270, 291, 291, 293, 324, 324, 344, 430, 449, 454, 454, 468, 511], "q = (1/2, 0, 1/2)": [-53, -53, 40, 40, 80, 80, 89, 89, 134, 134, 136, 136, 167, 167, 201, 201, 216, 216, 244, 244, 261, 261, 263, 263, 284, 284, 318, 318, 353, 353, 418, 418, 451, 451, 477, 477]}, "dispersion_cm-1": {"(ζ, 0, 0)": {"ζ = 0": [-69, -29, -29, 0, 0, 0, 46, 93, 94, 124, 152, 169, 185, 187, 187, 212, 213, 221, 234, 236, 248, 252, 252, 261, 297, 303, 331, 344, 344, 347, 408, 411, 441, 461, 464, 494], "ζ = 1/2*": [-60, -39, 27, 30, 67, 76, 104, 108, 123, 129, 144, 149, 154, 158, 194, 207, 220, 221, 242, 246, 249, 260, 268, 271, 276, 301, 304, 329, 344, 349, 419, 429, 444, 453, 473, 478], "ζ = 1": [-73, -73, -50, -50, 101, 101, 104, 104, 111, 112, 138, 140, 160, 160, 169, 208, 212, 213, 217, 251, 264, 264, 270, 270, 291, 291, 293, 324, 324, 344, 430, 449, 454, 454, 468, 511]}, "(ζ, ζ, 0)": {"ζ = 0": [-69, -29, -29, 0, 0, 0, 46, 93, 94, 124, 152, 169, 185, 187, 187, 212, 213, 221, 234, 236, 248, 252, 252, 261, 297, 303, 331, 344, 344, 347, 408, 411, 441, 461, 464, 494], "ζ = 1/4*": [-71, -18, 29, 37, 53, 56, 95, 96, 122, 127, 140, 141, 153, 176, 200, 217, 231, 231, 234, 239, 254, 259, 262, 263, 284, 304, 306, 327, 336, 371, 410, 419, 439, 457, 459, 490], "ζ = 1/2": [-76, -68, -37, 70, 84, 89, 91, 110, 118, 123, 124, 152, 162, 178, 187, 228, 244, 248, 251, 252, 254, 257, 264, 268, 270, 275, 304, 314, 320, 384, 412, 428, 438, 452, 458, 484]}, "(0, 0, ζ)": {"ζ = 0": [-69, -69, -29, -29, 0, 0, 0, 94, 124, 125, 152, 152, 185, 187, 187, 212, 213, 234, 236, 248, 248, 252, 252, 253, 297, 297, 303, 331, 344, 344, 411, 441, 441, 461, 464, 511], "ζ = 1/2*": [-71, -71, -46, -46, 61, 61, 86, 104, 118, 132, 137, 137, 172, 172, 180, 210, 215, 218, 236, 248, 258, 258, 262, 262, 293, 293, 297, 334, 334, 338, 418, 448, 448, 459, 465, 511], "ζ = 1": [-73, -73, -50, -50, 101, 101, 104, 104, 111, 112, 138, 140, 160, 160, 169, 208, 212, 213, 217, 251, 264, 264, 270, 270, 291, 291, 293, 324, 324, 344, 430, 449, 454, 454, 468, 511]}}, "density_of_states": {"bin_width_cm-1": 40, "percent_of_modes": [3, 4, 10, 11, 6, 11, 16, 7, 7, 1, 6, 9, 2], "percent_imaginary": 7.3}, "mean_frequency_cm-1": null, "zero_point_energy_meV_per_atom": null, "vibrational_entropy_J_per_K_mol_atoms": null, "isochoric_heat_capacity_J_per_K_mol_atoms": null}, "structure": {"cell": {"a": 5.596, "c": 10.892}, "sites": [["Sr", "4a", 0, 0, 0.25], ["Co", "4d", 0, 0.5, 0], ["F", "16l", 0.185, 0.685, 0.1217]], "relaxed_in": "r²SCAN+U (U = 2.3 eV on Co)", "starting_structure": "a calculated one from the Alexandria database"}, "ground_state": {"method": "r²SCAN+U", "program": "our DFT code", "energy_above_hull_meV_per_atom": 69, "magnetic_order": "antiferromagnetic"}, "notes_on_the_results": {"notes": ["There are imaginary modes at 4 of the 4 wavevectors that were calculated. The lowest calculated mode is 76i cm⁻¹ at q = (1/2, 1/2, 0). It has 80% of its kinetic energy on Co and 15% on F, and moves the atoms mostly perpendicular to c. Co moves furthest. So the crystal would distort at 0 K, unless zero-point motion prevents it. Heat can make such a structure stable, which harmonic phonons can't show.", "The sums over the modes don't count as values, since they need every mode to be real. With every imaginary mode, which is 7.3% of all, taken as a real one of the same size, the sums over the zone give a mean frequency of 233 cm⁻¹, a zero-point energy of 43.2 meV per atom, and at 298 K an entropy of 29.2 and a heat capacity of 22.0 J/(K·mol of atoms). The lowest gap in the spectrum runs from 384 to 408 cm⁻¹.", "The forces are those of its calculated antiferromagnetic order at 0 K.", "The remaining notes are on the crystal's structure and ground state.", "Another structure of this formula, one built by analogy with a form of BaCoF₄, in space group Cmc2_1, lies 40 meV per atom below the crystal."]}, "run_times": {"this_property": ["Our DFT code, r²SCAN+U single point, 9 runs (12 atoms, 4×4×4 k-mesh, spin-polarised): 21 to 96 s each on 4 vCPUs (Intel Xeon), summing to 8.3 min.", "Our DFT code, r²SCAN+U single point, 19 runs (24 atoms, 32 k-points, spin-polarised): 35 to 75 s each on 16 vCPUs (Intel Xeon), summing to 16 min.", "Our DFT code, PBEsol+U single point, 5 runs (12 atoms, spin-polarised): from 6 s (75 k-points) to 25 s (245 k-points) on 4 vCPUs (Intel Xeon), summing to 56 s.", "Our DFT code, PBEsol+U search for the lowest filling of the orbitals, 2 runs (12 atoms, 16 k-points, spin-polarised, light settings): 6 s to 1.9 min each on 4 vCPUs (Intel Xeon).", "Our DFT code, PBEsol+U relaxation (12 atoms, 75 k-points, spin-polarised, 6 steps): 18 s on 4 vCPUs (Intel Xeon).", "Our DFT code, PBEsol+U single point with band energies (12 atoms, 245 k-points, bands at 102 k-points, spin-polarised): 21 s on 16 vCPUs (Intel Xeon).", "Our DFT code, PBEsol+U single point with band energies (12 atoms, 245 k-points, bands at 10 k-points, spin-polarised): 23 s on 4 vCPUs (Intel Xeon).", "Our DFT code, PBEsol+U DFPT permittivity and Born charges with their ground state (12 atoms, 75 k-points, further k-points of its own for the field's response, spin-polarised): 48 s on 16 vCPUs (Intel Xeon).", "phonopy, phonon spectrum and thermal properties from given force constants (12 atoms): 6 s on 4 vCPUs (AMD EPYC).", "phonopy, phonon density of states from given force constants (12 atoms): 3 s on 4 vCPUs (AMD EPYC).", "phonopy, phonon dispersion from given force constants (12 atoms): 2 s on 4 vCPUs (AMD EPYC).", "Together these used 5.4 vCPU-hours."]}}